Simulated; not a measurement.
{"formula": "LaCeNi2Ge4", "space_group": "Amm2", "property": "orbital make-up of the electronic states", "method": {"name": "r²SCAN, with Löwdin's projections of the states", "program": "our DFT code", "known_error": "In our tests on 61 crystals, our DFT code and VASP agreed within 0.05 eV on a centre and 1 point on a share nine times in ten, but another choice of orbitals often changes a share by 10 to 60% of itself, and typically moves a centre by 0.1 eV, or by 0.3 for an early metal's d and 0.7 for a metal's p."}, "notes": ["Our DFT code projects the states on free atoms' orbitals, made orthogonal by Löwdin's method, and our own script averages over energy, so counts and shares are approximate.", "A shell's centre is the mean energy of the middle 80% of its filled states, over all its element's atoms, and its marks are the means around their 10% and 90% points. Its count includes its share of the bonds, so a formally empty shell has one too.", "Energies are from the Fermi level, and states are counted down to −12 eV, or −17 for La 5d, Ce 5d, Ge 4s and Ge 4p. A shell may have gaps between its marks, so its centre is a mean and needn't be a level. Weight in a distant band can pull a mark far out, and the centre too.", "Densities of states are of both spins, and are converged to about 5%, except beside narrow peaks and in dips. Those at the Fermi level are averaged over about 0.1 eV, so beside a steep edge they take in its tail.", "The rest of the states lies in shells that aren't named, such as most elements' outer s, or in no orbital, as between the atoms. Most metals' empty p shells aren't projected on, so their neighbours' counts and shares take in part of that weight.", "The d shells of La and Ce are wide enough to take in part of the neighbours' states, so their weight in the filled states and at the Fermi level can be too high.", "The f shell of La is empty in the free atom, so its count is mixed in from other states, and its weight in the filled states and at the Fermi level depends much on the projection.", "These states are calculated without spin–orbit coupling, which would split Ce 4f.", "The remaining notes are on the crystal's structure and ground state.", "r²SCAN leaves the 4f electron of trivalent Ce at the Fermi level, which can make an insulator a metal. A partly filled 4f shell has several states in r²SCAN, and a calculation can end in one that is up to 0.1 eV per atom above the lowest.", "r²SCAN can give a metal moments that are too large, or that the real one lacks, and can choose the wrong order."], "values": {"filled_shells": {"La 5d": {"electrons_per_atom": 2.2, "centre_eV": -2.76, "lower_mark_eV": -8.7, "upper_mark_eV": -0.5}, "La 4f": {"electrons_per_atom": 0.2, "centre_eV": -1.81, "lower_mark_eV": -5.6, "upper_mark_eV": -0.2}, "Ce 5d": {"electrons_per_atom": 2.3, "centre_eV": -2.74, "lower_mark_eV": -8.6, "upper_mark_eV": -0.5}, "Ce 4f": {"electrons_per_atom": 1.1, "centre_eV": -0.42, "lower_mark_eV": -1.9, "upper_mark_eV": -0.1}, "Ni 3d": {"electrons_per_atom": 8.9, "centre_eV": -2.21, "lower_mark_eV": -3.5, "upper_mark_eV": -1.1}, "Ge 4s": {"electrons_per_atom": 1.4, "centre_eV": -8.85, "lower_mark_eV": -10.7, "upper_mark_eV": -4.5}, "Ge 4p": {"electrons_per_atom": 2.8, "centre_eV": -3.12, "lower_mark_eV": -6.9, "upper_mark_eV": -0.9}}, "states_at_the_fermi_level_per_eV_per_atom": 0.57, "mean_states_per_eV_per_atom_in_ranges_from_the_fermi_level": {"−1.5 to 0 eV": 0.72, "−0.3 to 0 eV": 0.62, "0 to 0.3 eV": 0.48, "0 to 1.5 eV": 1.09}, "shares_at_the_fermi_level_percent": {"Ce 4f": 29, "Ni 3d": 21, "Ge 4p": 20, "La 5d": 11, "Ce 5d": 10, "Ge 4s": 3, "La 4f": 2, "the rest": 4}, "states_at_the_fermi_level_per_eV_per_atom_of_its_element": {"La 5d": 0.49, "La 4f": 0.079, "Ce 5d": 0.48, "Ce 4f": 1.33, "Ni 3d": 0.49, "Ge 4s": 0.035, "Ge 4p": 0.23}}, "structure": {"cell": {"a": 4.224, "b": 4.292, "c": 16.758}, "sites": [["La", "2a", 0, 0, 0], ["Ce", "2b", 0.5, 0, 0.2187], ["Ni", "2a", 0, 0, 0.7907], ["Ni", "2b", 0.5, 0, 0.4254], ["Ge", "2a", 0, 0, 0.3576], ["Ge", "2a", 0, 0, 0.6525], ["Ge", "2b", 0.5, 0, 0.5666], ["Ge", "2b", 0.5, 0, 0.8576]], "relaxed_in": "r²SCAN", "starting_structure": "a calculated one from the Open Quantum Materials Database"}, "ground_state": {"method": "r²SCAN", "program": "our DFT code", "energy_above_hull_meV_per_atom": 1, "magnetic_order": "antiferromagnetic"}, "notes_on_the_results": {"notes": ["Within 1.5 eV of the Fermi level the density of states, per eV and atom and averaged over about 0.1 eV, is highest (2.70) at +1.40 eV. Within 1.5 eV of the Fermi level it is lowest (0.43) at +0.30 eV.", "The remaining notes are on the crystal's structure and ground state.", "The crystal's relaxation began in space group Pm with 8 atoms in the primitive cell, and ended within 0.03 Å of the higher symmetry of space group Amm2."]}, "run_times": {"this_property": ["Our DFT code, r²SCAN single point with density of states (16 atoms, 9×9×9 k-mesh, 16×16×16 k-mesh for the density of states, spin-polarised): 11 min on 16 vCPUs (Intel Xeon)."]}}